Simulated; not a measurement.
{"formula": "Zr5SiSb3", "space_group": "P6_3/mcm", "property": "plasma frequency and Fermi velocity", "method": {"name": "r²SCAN", "program": "The DFT code and BoltzTraP2 26.3.1", "known_error": "In our tests on 28 metals, its plasma frequencies missed the measured ones by 13% in the median and were mostly too high, most of all in the magnets Fe and FeSn, at 1.7 and 2.6 times the measured."}, "notes": ["BoltzTraP2 interpolated the bands from 324 irreducible k-points. The sums over the Fermi surface are at 300 K, without spin–orbit coupling. The plasma frequency is Drude's, unscreened. All electrons are taken to have one mean free path λ, which isn't calculated. Correlations that make electrons heavier are left out."], "structure": {"cell": {"a": 8.642, "c": 5.837}, "sites": [["Zr", "4d", "1/3", "2/3", 0], ["Zr", "6g", 0.26, 0, 0.25], ["Si", "2b", 0, 0, 0], ["Sb", "6g", 0.6047, 0, 0.25]], "relaxed_in": "r²SCAN", "starting_structure": "a calculated one from the Materials Project"}, "values": {"plasma_frequency_eV": 2.52, "rms_fermi_velocity_1e5_m_per_s": 3.48, "resistivity_times_mean_free_path_1e-16_ohm_m2": 29.7, "lowest_plasma_frequency_eV": 2.23, "highest_plasma_frequency_eV": 3.02, "resistivity_times_mean_free_path_along_best_axis_1e-16_ohm_m2": 21.8, "resistivity_times_mean_free_path_along_worst_axis_1e-16_ohm_m2": 36.4}, "ground_state": {"method": "r²SCAN", "program": "dft", "energy_above_hull_meV_per_atom": 0, "magnetic_order": "none"}, "notes_on_the_results": {"notes": ["The plasma frequency is 2.23 eV in the ab plane and 3.02 along c, with a root mean square of 2.52.", "The resistivity times λ is 36.4 × 10⁻¹⁶ Ω m² in the ab plane and 21.8 along c, with a harmonic mean of 29.7."]}, "run_times": {"this_property": ["r²SCAN single point with band energies, 7 runs (18 atoms, 175 k-points): from 13 s (bands at 35 k-points) to 53 s (bands at 320 k-points) on 16 vCPUs, summing to 3.6 min.", "BoltzTraP2, band interpolation and Boltzmann transport, 4 runs (18 atoms): from 2 s (6 bands, 35 irreducible k-points) to 3 s (7 bands, 324 irreducible k-points) on 4 vCPUs (AMD EPYC), summing to 10 s.", "Together these used 58 vCPU-minutes."]}}